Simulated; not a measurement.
{"formula": "TlCuMn2Cl8", "space_group": "P-3", "property": "relaxed structure and formation energy", "method": {"name": "r²SCAN+U+rVV10 (U = 1.7 eV on Mn)", "program": "our DFT code", "known_error": "On oxides and halides with a U in our tests, it missed measured formation enthalpies by 0.03 eV per atom and volumes by 2% on average. Its competing phases and elements may have used any of our builds. Put on one zero, their energies agreed within 0.13 meV per atom in nine of ten, but about one magnetic run in fifty ended in another state."}, "notes": ["A learned potential took the relaxation's first steps, and DFT finished it. No distortion of lower symmetry was looked for, except any that an order of spins or orbitals brings, so the crystal may be unstable against one.", "The values with spin–orbit coupling rest on a further run, with no atom moved and the spins started along c. All the others leave it out. In our tests on six compounds, our DFT code and VASP differed by 0.01 eV per atom on average in the coupling's effect on the formation energy.", "The hull is built from a list of measured and predicted phases of these elements, in the same method. Most of those were relaxed by a learned potential and then loosely by DFT, which in a few left the potential's cell as it was.", "The energies of the metals with a U, and of O₂, F₂ and Cl₂, each have a shift that is fitted to measured formation enthalpies.", "A label such as Cl1 counts that element's sites, in the structure's order.", "The formation energy is relative to hcp Tl, fcc Cu, Mn's fitted energy and Cl₂'s fitted energy.", "Our list of phases has no other structure of this formula, so none was compared.", "r²SCAN binds monovalent Cu in halides too weakly against divalent Cu and the metal, by 0.3 to 0.5 eV for each Cu atom in our tests against measurement. So it makes the real CuCl, CuBr and CuI unstable, and halides with less Cu too stable.", "r²SCAN+U+rVV10 can choose the wrong magnetic order, or give one to a crystal that really has none."], "caution": "Some of these results are doubtful; see the notes after them.", "structure": {"cell": {"a": 6.21, "c": 8.587}, "sites": [["Tl", "1a", 0, 0, 0], ["Cu", "1b", 0, 0, 0.5], ["Mn", "2d", "1/3", "2/3", 0.2687], ["Cl", "2d", "1/3", "2/3", 0.0027], ["Cl", "6g", -0.0259, 0.2931, 0.3382]], "relaxed_in": "r²SCAN+U+rVV10 (U = 1.7 eV on Mn)", "before_relaxation": {"source": "a calculated one from the Alexandria database", "space_group": "P-3", "cell": {"a": 6.509, "c": 8.905}, "sites": [["Tl", "1a", 0, 0, 0], ["Cu", "1b", 0, 0, 0.5], ["Mn", "2d", "1/3", "2/3", 0.2685], ["Cl", "2d", "1/3", "2/3", 0.0187], ["Cl", "6g", 0.0202, 0.3097, 0.3366]]}}, "values": {"formation_energy_eV_per_atom": -1.137, "energy_above_hull_meV_per_atom": 110, "band_gap_eV": 0.23, "gap_is_direct": false, "least_direct_gap_eV": 0.34, "density_g_per_cm3": 3.83, "volume_Å3_per_atom": 23.9, "magnetic_order": "ferrimagnetic", "kind_of_order_is_decided_in_this_method": true, "net_moment_μB_per_formula_unit": 8.0, "formation_energy_with_spin_orbit_eV_per_atom": -1.12, "band_gap_with_spin_orbit_eV": 0.23, "dimensions_of_bonding": 3, "is_polar": false, "nearest_neighbours_Å": {"Mn–Cl": 2.28, "Cu–Cl": 2.36, "Tl–Cl": 3.47}, "neighbours": {"Tl": "12 Cl (6 at 3.47 and 6 at 3.59 Å) [TlCl₁₂ cuboctahedron]", "Cu": "6 Cl at 2.36 Å [CuCl₆ octahedron]", "Mn": "4 Cl (1 at 2.28 and 3 at 2.35 Å) [MnCl₄ tetrahedron, angles 105 to 114°]", "Cl1": "1 Mn at 2.28 Å and 3 Tl at 3.59 Å", "Cl2": "1 Mn at 2.35 Å, 1 Cu at 2.36 Å (Mn–Cl–Cu 121°) and 1 Tl at 3.47 Å"}, "lowest_mixture_of_other_formulas": [{"formula": "MnCl2", "space_group": "R-3m", "share_of_atoms": 0.375, "formation_energy_eV_per_atom": -1.635, "structure_is_from": "the Materials Project"}, {"formula": "CuCl2", "space_group": "C2/m", "share_of_atoms": 0.25, "formation_energy_eV_per_atom": -0.73, "structure_is_from": "the Materials Project"}, {"formula": "TlMnCl3", "space_group": "Pnma", "share_of_atoms": 0.208, "formation_energy_eV_per_atom": -1.48, "structure_is_from": "the Materials Project"}, {"formula": "TlCl3", "space_group": "C2/m", "share_of_atoms": 0.167, "formation_energy_eV_per_atom": -0.855, "structure_is_from": "the Materials Project"}], "energy_above_that_mixture_meV_per_atom": 110}, "notes_on_the_results": {"notes": ["Through its 12 Cl, Tl shares faces with 2 Cu, and edges with 6 Tl and 6 Mn. Through its 6 Cl, Cu shares faces with 2 Tl, and corners with 6 Mn. Through its 4 Cl, Mn shares edges with 3 Tl, and corners with 3 Cu.", "Occupations of the d shells' natural orbitals, out of 1 for each spin, with U = 1.7 eV on Mn: Mn, majority 1.00 × 2, 0.98 × 2, 0.96 and minority 0.10, 0.08 × 2, 0.04 × 2.", "The electrons with a U may settle in several states, and this is the lowest that a search found in this cell.", "The band gap is indirect, from a point near k = (0.67, −0.33, 0.4) to a point near k = (0.13, 0.3, 0.38). Both edges of the gap belong to the majority spin. The least direct gap within one spin lies at a point near k = (0.18, 0.31, 0.38). Here k is in the reciprocal axes of the conventional cell.", "Spin–orbit coupling changes the gap by at most a third, and on average narrows the direct gaps by under a third of the least one, so the bands are taken not to be inverted by it.", "The crystal has moments on Cu, which has no U, and in our tests on such compounds so narrow a gap in r²SCAN+U+rVV10 was typically a seventh of HSE06's."]}, "run_times": {"relaxation_and_ground_state": ["The learned potential PET-OMat, first guess at the structure, which DFT may not use (12 atoms): 12 s on 4 vCPUs (Intel Xeon).", "Our DFT code, r²SCAN+U+rVV10 single point, 2 runs (12 atoms, spin-polarised): 48 s (48 k-points, light settings) and 83 s (36 k-points) on 4 vCPUs (Intel Xeon).", "Our DFT code, r²SCAN+U+rVV10 search for the lowest filling of the orbitals, 2 runs (12 atoms, spin-polarised, light settings): 21 s (12 k-points) and 49 s (9 k-points) on 4 vCPUs (Intel Xeon).", "Our DFT code, r²SCAN+U+rVV10 single point, 7 runs (12 atoms, spin-polarised): from 13 s (18 k-points, light settings) to 51 s (48 k-points, light settings) on 4 vCPUs (Intel Xeon), summing to 3.1 min.", "Our DFT code, r²SCAN+U+rVV10 single point, 13 runs (spin-polarised): from 7 s to 42 s (both of those: 24 atoms, 32 k-points, light settings) on 16 vCPUs, summing to 4.5 min.", "Our DFT code, r²SCAN+U+rVV10 relaxation, 3 runs (spin-polarised): from 16 s (12 atoms, 72 k-points, 8 steps) to 31 s (24 atoms, 72 k-points, 5 steps) on 16 vCPUs (Intel Xeon), summing to 68 s.", "Our DFT code, r²SCAN+U+rVV10 single point with band energies, 4 runs (12 atoms, spin-polarised): from 8 s (144 k-points, bands at 30 k-points) to 18 s (144 k-points, bands at 37 k-points) on 16 vCPUs, summing to 49 s.", "Our DFT code, r²SCAN+U+rVV10+SOC single point with band energies, 2 runs (12 atoms, 48 k-points): 24 s (with a search for the band edges over many further k-points) and 25 s (bands at 16 k-points) on 16 vCPUs (Intel Xeon).", "Together these used 2.4 vCPU-hours."]}}